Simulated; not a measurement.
{"formula": "BaCo6S8", "space_group": "R-3", "property": "Bader charges", "method": {"name": "r²SCAN, with Bader's analysis of the density", "program": "our DFT code", "known_error": "In our tests on over 100 crystals, our DFT code's and VASP's mean charges of an element differed by 0.01 e in the median, and by about 0.3 e at most, in perchlorates, where our DFT code's match a calculation with all the electrons."}, "notes": ["Sites are numbered by element in the order of the structure's list, and are given only where an element's atoms differ by 0.05 e or more.", "A Bader charge is not an oxidation state: in a salt it's usually smaller, and in an alloy it also counts how the atoms share the space.", "Our own script averages the atoms' charges, and gives any maximum of the density on a bond between two like atoms of a non-metal or metalloid to those atoms.", "Electrons between the atoms, as in an electride, count as an atom's unless the density has a maximum there.", "The remaining notes are on the crystal's structure and ground state.", "Without a U, r²SCAN can turn an insulating sulfide or selenide with moments into a metal, as r²SCAN did GaV₄S₈ in our tests, though most such metals had no gap in HSE06 either.", "r²SCAN can give a metal moments that are too large, or that the real one lacks, and can choose the wrong order."], "caution": "The crystal's structure or ground state is in some doubt; see the notes after the results.", "values": {"mean_charges_e": {"Ba": 1.51, "Co": 0.72, "S": -0.73}, "charges_of_unlike_sites_e": {"S1": -0.64, "S2": -0.75}, "mean_basin_volumes_Å3": {"Ba": 24.7, "Co": 10.3, "S": 20.9}}, "structure": {"cell": {"a": 8.903, "c": 11.092}, "sites": [["Ba", "3a", 0, 0, 0], ["Co", "18f", 0.0132, 0.1984, 0.39], ["S", "6c", 0, 0, 0.2696], ["S", "18f", 0.0246, 0.298, 0.5805]], "relaxed_in": "r²SCAN", "starting_structure": "a calculated one from the Alexandria database"}, "ground_state": {"method": "r²SCAN", "program": "our DFT code", "energy_above_hull_meV_per_atom": 132, "magnetic_order": "antiferromagnetic"}, "notes_on_the_results": {"notes": ["The remaining notes are on the crystal's structure and ground state.", "A non-collinear magnetic order, of which none was calculated, is likely to be lower.", "In its magnetic order, a distortion strains the crystal by up to 0.4% and shifts atoms by up to 0.01 Å, which is averaged out in the structure that is given."]}, "run_times": {"this_property": ["Our DFT code, r²SCAN single point with Bader charges (30 atoms, 6×6×6 k-mesh, spin-polarised): 7.5 min on 16 vCPUs (Intel Xeon)."]}}